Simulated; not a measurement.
{"material": "Tl(0001) on TiB(210) (FeB structure)", "family": "metal films on borides", "design": {"metal": "Tl(0001)", "substrate": "TiB(210)"}, "interface": "Tl(0001) on TiB(210) (FeB structure)", "metal_structure": "hcp", "model": "A clean film on a clean face, at 0 K. It is strained to a common cell with at least six of its atoms to a layer, and never to a smaller one or a multiple of that, even where the two lattices match, so it usually meets the face at many different sites. The work of adhesion is the work to part them, or twice the metal's surface energy if that is less. The contact angle follows from it by the Young–Dupré equation.", "method": "r²SCAN+rVV10 with PAW at 450 eV, in the DFT code. The learned potential PET-MAD searched for the face's reconstruction and the film's placing, and DFT relaxed the lowest that it found, with the ceramic's lower half held and the film's outer layers rigid. There is no dipole correction. Each material's crystal and surface energy, and an insulator's band edges, were calculated once beforehand, and aren't among this design's timed runs.", "check_against_measurements": {"summary": "The work of adhesion was compared with published wetting, mostly read at second hand (Samsonov 1973, Passerone 2006 and 2007, and others). Nearly all is of liquid drops, whose works were divided by 0.78, the median ratio of the liquids' measured tensions to the calculated surface energies. On 18 pairs, changes were 1.21 J/m² off, against 1.36 for predicting none. All 18 were calculated to wet fully, though 13 were measured at over 90°, perhaps on oxidised faces. Each value is then twice the metal's surface energy, whatever the substrate. With one disputed pair, Cu on TiB₂, the method is no better than predicting no change. The height is unchecked. Those pairs are all on TiB₂, ZrB₂ and HfB₂, so the other borides are unchecked, as are films of Sb, Bi and compounds.", "properties": {"work of adhesion": {"bar": "missed, with an error in a change of 1.21 J/m² where at most 0.45 was allowed, and 55% of signs right where 80% were needed", "least_change_taken_as_resolved": "1.3 J/m²"}}}, "known_limit": "The work to part is the strained film's, while the metal's surface energy is the unstrained one. The contact angle, the cap on the work of adhesion and any interface energy therefore mix the two, and may be biased where the strain changes the film's area by over 5%, as it does in this cell. The size of that bias wasn't calculated.", "caution": "Some of these results are doubtful; see the notes after them.", "work_of_adhesion_J_per_m2": 0.94, "work_to_part_J_per_m2": 1.66, "work_to_part_before_sides_relax_J_per_m2": 1.85, "work_to_part_by_PET_MAD_J_per_m2": 1.47, "given_back_as_sides_relax_J_per_m2": {"film": 0.17, "ceramic": 0.01}, "contact_angle_degrees": 0, "metal_surface_energy_J_per_m2": 0.47, "ceramic_surface_energy_mean_of_both_faces_J_per_m2": 3.15, "first_layer_above_highest_ceramic_atom_angstrom": 2.23, "first_layer_to_nearest_ceramic_atom": {"Tl–B": {"least_angstrom": 2.45, "mean_angstrom": 2.69, "film_atoms": 12, "film_atoms_near_the_least": 8, "near_means_within_angstrom": 0.35}, "Tl–Ti": {"least_angstrom": 2.86, "mean_angstrom": 3.05, "film_atoms": 12, "film_atoms_near_the_least": 9, "near_means_within_angstrom": 0.35}}, "in_the_top_angstrom_of_a_cell_of_the_bare_face": "4 B and 4 Ti", "area_angstrom2": 117.6, "film_principal_strains": [-0.0011, -0.0698], "angle_as_laid_between_film_shortest_in_plane_bond_and_face_shortest_repeat_degrees": 0.0, "k_mesh": [3, 2, 1], "crystals": ["TiB is indexed in Pnma, with a = 6.091 Å, b = 3.044 Å, c = 4.550 Å, as DFT relaxed it. It started from the Crystallography Open Database's entry 9008946, which PET-MAD relaxed first."], "structure_relaxed_by_PET_MAD": {"cell_angstrom": [[-8.612, 4.55, 0.0], [-8.612, -9.1, 0.0], [0.0, 0.0, 29.13]], "elements": ["B", "B", "B", "B", "B", "B", "Ti", "Ti", "Ti", "Ti", "Ti", "Ti", "Ti", "Ti", "Ti", "Ti", "Ti", "Ti", "B", "B", "B", "B", "B", "B", "B", "B", "B", "B", "B", "B", "Ti", "Ti", "Ti", "Ti", "Ti", "Ti", "Ti", "Ti", "Ti", "Ti", "Ti", "Ti", "B", "B", "B", "B", "B", "B", "B", "B", "B", "B", "B", "B", "Ti", "Ti", "Ti", "Ti", "Ti", "Ti", "Ti", "Ti", "Ti", "Ti", "Ti", "Ti", "B", "B", "B", "B", "B", "B", "B", "B", "B", "B", "B", "B", "Ti", "Ti", "Ti", "Ti", "Ti", "Ti", "Ti", "Ti", "Ti", "Ti", "Ti", "Ti", "B", "B", "B", "B", "B", "B", "Tl", "Tl", "Tl", "Tl", "Tl", "Tl", "Tl", "Tl", "Tl", "Tl", "Tl", "Tl", "Tl", "Tl", "Tl", "Tl", "Tl", "Tl", "Tl", "Tl", "Tl", "Tl", "Tl", "Tl", "Tl", "Tl", "Tl", "Tl", "Tl", "Tl", "Tl", "Tl", "Tl", "Tl", "Tl", "Tl", "Tl", "Tl", "Tl", "Tl", "Tl", "Tl", "Tl", "Tl", "Tl", "Tl", "Tl", "Tl"], "positions_angstrom": [[-11.131, -2.766, 5.5], [-11.131, -7.316, 5.5], [-11.131, 1.784, 5.5], [-15.437, -4.058, 5.5], [-6.825, 0.492, 5.5], [-6.825, -4.058, 5.5], [-13.141, -3.98, 5.612], [-4.529, 0.57, 5.612], [-4.529, -3.98, 5.612], [-8.835, -2.845, 5.612], [-8.835, -7.394, 5.612], [-8.835, 1.705, 5.612], [-10.568, -0.565, 6.034], [-10.568, -5.115, 6.034], [-1.956, -0.565, 6.034], [-6.262, -6.26, 6.034], [-6.262, 2.84, 6.034], [-6.262, -1.71, 6.034], [-12.479, -1.845, 6.2], [-12.479, -6.395, 6.2], [-3.867, -1.845, 6.2], [-8.173, -4.98, 6.2], [-8.173, 4.12, 6.2], [-8.173, -0.43, 6.2], [-13.329, -2.724, 7.527], [-4.717, 1.826, 7.527], [-4.717, -2.724, 7.527], [-9.023, -4.101, 7.527], [-9.023, -8.651, 7.527], [-9.023, 0.449, 7.527], [-15.293, -3.989, 7.739], [-6.681, 0.561, 7.739], [-6.681, -3.989, 7.739], [-10.987, -2.836, 7.739], [-10.987, -7.386, 7.739], [-10.987, 1.714, 7.739], [-12.69, -0.557, 8.168], [-12.69, -5.107, 8.168], [-4.078, -0.557, 8.168], [-8.384, -6.268, 8.168], [-8.384, 2.832, 8.168], [-8.384, -1.718, 8.168], [-10.354, -0.454, 8.35], [-10.354, -5.004, 8.35], [-1.742, -0.454, 8.35], [-6.048, -6.37, 8.35], [-6.048, 2.729, 8.35], [-6.048, -1.82, 8.35], [-15.467, -2.735, 9.702], [-6.854, 1.814, 9.699], [-6.856, -2.734, 9.71], [-11.159, -4.088, 9.706], [-2.547, 0.458, 9.706], [-11.162, 0.458, 9.706], [-8.828, -3.992, 9.904], [-8.826, -8.548, 9.9], [-8.826, 0.554, 9.901], [-13.13, -2.825, 9.895], [-4.52, 1.719, 9.897], [-4.522, -2.831, 9.902], [-6.234, -5.114, 10.299], [-14.843, -5.111, 10.287], [-6.232, -0.564, 10.299], [-10.538, -1.71, 10.31], [-10.54, -6.263, 10.301], [-1.927, -1.716, 10.298], [-12.493, -0.457, 10.526], [-12.488, -4.999, 10.514], [-3.876, -0.458, 10.522], [-8.188, -6.374, 10.518], [-8.186, 2.727, 10.518], [-8.187, -1.818, 10.529], [-13.336, -4.116, 11.846], [-4.719, 0.426, 11.866], [-4.73, -4.124, 11.869], [-9.034, -2.692, 11.879], [-9.032, -7.258, 11.862], [-9.025, 1.84, 11.868], [-10.966, -3.993, 12.057], [-2.348, 0.544, 12.041], [-10.966, 0.548, 12.037], [-15.277, -2.835, 12.032], [-6.642, 1.723, 12.01], [-6.665, -2.829, 12.047], [-8.371, -5.131, 12.442], [-8.355, 3.963, 12.45], [-8.361, -0.551, 12.468], [-12.681, -1.723, 12.454], [-12.674, -6.243, 12.436], [-4.056, -1.704, 12.452], [-10.367, -1.759, 12.556], [-10.366, -6.322, 12.526], [-1.74, -1.777, 12.516], [-6.066, -5.067, 12.524], [-14.661, -5.052, 12.498], [-6.057, -0.502, 12.523], [-17.375, 1.25, 14.661], [-15.002, 3.171, 14.936], [-13.047, 5.494, 14.657], [-17.494, -3.261, 14.63], [-15.12, -1.308, 14.934], [-12.946, 0.785, 14.595], [-10.757, 3.243, 14.974], [-14.44, -4.755, 14.945], [-20.644, 1.871, 15.155], [-18.616, 4.234, 15.017], [-16.407, 6.403, 14.803], [-19.602, -1.105, 14.977], [-20.3, 0.359, 18.036], [-17.537, 2.276, 17.862], [-14.634, 4.18, 17.914], [-20.282, -3.107, 17.865], [-17.471, -1.203, 17.703], [-14.677, 0.739, 17.699], [-11.812, 2.628, 17.948], [-17.412, -4.625, 17.82], [-14.587, -2.699, 17.947], [-11.784, -0.699, 17.907], [-17.495, 5.692, 17.93], [-23.137, -1.602, 17.912], [-18.524, 0.93, 20.872], [-15.653, 2.826, 20.872], [-12.782, 4.721, 20.872], [-18.524, -2.483, 20.872], [-15.653, -0.587, 20.872], [-12.782, 1.309, 20.872], [-9.911, 3.205, 20.872], [-15.653, -3.999, 20.872], [-21.394, 2.446, 20.872], [-18.524, 4.342, 20.872], [-15.653, 6.238, 20.872], [-21.394, -0.966, 20.872], [-20.437, 0.803, 23.63], [-17.567, 2.699, 23.63], [-14.696, 4.595, 23.63], [-20.437, -2.609, 23.63], [-17.567, -0.713, 23.63], [-14.696, 1.182, 23.63], [-11.825, 3.078, 23.63], [-17.567, -4.126, 23.63], [-14.696, -2.23, 23.63], [-11.825, -0.334, 23.63], [-17.567, 6.112, 23.63], [-23.308, -1.092, 23.63]]}, "structure_relaxed_by_DFT": {"cell_angstrom": [[-8.612, 4.55, 0.0], [-8.612, -9.1, 0.0], [0.0, 0.0, 29.13]], "elements": ["B", "B", "B", "B", "B", "B", "Ti", "Ti", "Ti", "Ti", "Ti", "Ti", "Ti", "Ti", "Ti", "Ti", "Ti", "Ti", "B", "B", "B", "B", "B", "B", "B", "B", "B", "B", "B", "B", "Ti", "Ti", "Ti", "Ti", "Ti", "Ti", "Ti", "Ti", "Ti", "Ti", "Ti", "Ti", "B", "B", "B", "B", "B", "B", "B", "B", "B", "B", "B", "B", "Ti", "Ti", "Ti", "Ti", "Ti", "Ti", "Ti", "Ti", "Ti", "Ti", "Ti", "Ti", "B", "B", "B", "B", "B", "B", "B", "B", "B", "B", "B", "B", "Ti", "Ti", "Ti", "Ti", "Ti", "Ti", "Ti", "Ti", "Ti", "Ti", "Ti", "Ti", "B", "B", "B", "B", "B", "B", "Tl", "Tl", "Tl", "Tl", "Tl", "Tl", "Tl", "Tl", "Tl", "Tl", "Tl", "Tl", "Tl", "Tl", "Tl", "Tl", "Tl", "Tl", "Tl", "Tl", "Tl", "Tl", "Tl", "Tl", "Tl", "Tl", "Tl", "Tl", "Tl", "Tl", "Tl", "Tl", "Tl", "Tl", "Tl", "Tl", "Tl", "Tl", "Tl", "Tl", "Tl", "Tl", "Tl", "Tl", "Tl", "Tl", "Tl", "Tl"], "positions_angstrom": [[-11.131, -2.766, 5.5], [-11.131, -7.316, 5.5], [-11.131, 1.784, 5.5], [-15.437, -4.058, 5.5], [-6.825, 0.492, 5.5], [-6.825, -4.058, 5.5], [-13.141, -3.98, 5.612], [-4.529, 0.57, 5.612], [-4.529, -3.98, 5.612], [-8.835, -2.845, 5.612], [-8.835, -7.394, 5.612], [-8.835, 1.705, 5.612], [-10.568, -0.565, 6.034], [-10.568, -5.115, 6.034], [-1.956, -0.565, 6.034], [-6.262, -6.26, 6.034], [-6.262, 2.84, 6.034], [-6.262, -1.71, 6.034], [-12.479, -1.845, 6.2], [-12.479, -6.395, 6.2], [-3.867, -1.845, 6.2], [-8.173, -4.98, 6.2], [-8.173, 4.12, 6.2], [-8.173, -0.43, 6.2], [-13.329, -2.724, 7.527], [-4.717, 1.826, 7.527], [-4.717, -2.724, 7.527], [-9.023, -4.101, 7.527], [-9.023, -8.651, 7.527], [-9.023, 0.449, 7.527], [-15.293, -3.989, 7.739], [-6.681, 0.561, 7.739], [-6.681, -3.989, 7.739], [-10.987, -2.836, 7.739], [-10.987, -7.386, 7.739], [-10.987, 1.714, 7.739], [-12.69, -0.557, 8.168], [-12.69, -5.107, 8.168], [-4.078, -0.557, 8.168], [-8.384, -6.268, 8.168], [-8.384, 2.832, 8.168], [-8.384, -1.718, 8.168], [-10.354, -0.454, 8.35], [-10.354, -5.004, 8.35], [-1.742, -0.454, 8.35], [-6.048, -6.37, 8.35], [-6.048, 2.729, 8.35], [-6.048, -1.82, 8.35], [-15.482, -2.726, 9.701], [-6.869, 1.826, 9.699], [-6.869, -2.724, 9.7], [-11.174, -4.096, 9.701], [-2.563, 0.453, 9.697], [-11.174, 0.453, 9.697], [-8.854, -3.988, 9.904], [-8.856, -8.541, 9.904], [-8.855, 0.561, 9.9], [-13.16, -2.834, 9.9], [-4.546, 1.718, 9.899], [-4.548, -2.833, 9.901], [-6.246, -5.108, 10.309], [-14.861, -5.104, 10.309], [-6.246, -0.554, 10.308], [-10.551, -1.715, 10.316], [-10.555, -6.266, 10.313], [-1.94, -1.714, 10.312], [-12.504, -0.447, 10.513], [-12.506, -4.998, 10.517], [-3.894, -0.45, 10.511], [-8.2, -6.375, 10.518], [-8.201, 2.727, 10.518], [-8.199, -1.821, 10.518], [-13.336, -4.11, 11.846], [-4.731, 0.439, 11.837], [-4.729, -4.113, 11.841], [-9.034, -2.71, 11.852], [-9.04, -7.261, 11.849], [-9.041, 1.839, 11.845], [-10.967, -3.987, 12.022], [-2.358, 0.567, 12.009], [-10.966, 0.567, 12.014], [-15.265, -2.839, 12.017], [-6.66, 1.718, 12.014], [-6.663, -2.84, 12.012], [-8.375, -5.128, 12.437], [-8.38, 3.977, 12.451], [-8.38, -0.576, 12.45], [-12.676, -1.698, 12.432], [-12.691, -6.245, 12.451], [-4.067, -1.694, 12.438], [-10.37, -1.768, 12.53], [-10.376, -6.307, 12.524], [-1.761, -1.766, 12.527], [-6.06, -5.057, 12.517], [-14.667, -5.062, 12.504], [-6.073, -0.513, 12.507], [-17.461, 1.136, 14.676], [-15.101, 3.1, 14.85], [-13.154, 5.38, 14.546], [-17.163, -3.183, 14.594], [-14.97, -1.14, 14.882], [-12.816, 0.96, 14.595], [-10.678, 3.526, 14.94], [-14.834, -5.529, 14.904], [-21.22, 1.164, 14.764], [-19.024, 3.708, 14.92], [-17.018, 6.022, 14.526], [-19.531, -1.41, 14.972], [-20.389, 0.443, 17.86], [-17.547, 2.312, 17.784], [-14.734, 4.309, 17.706], [-20.483, -2.994, 17.804], [-17.517, -1.108, 17.67], [-14.713, 0.822, 17.545], [-11.928, 2.707, 17.809], [-17.608, -4.486, 17.776], [-14.693, -2.729, 17.71], [-11.886, -0.712, 17.766], [-17.646, 5.741, 17.727], [-23.341, -1.511, 17.917], [-18.501, 0.813, 20.648], [-15.63, 2.709, 20.648], [-12.759, 4.605, 20.648], [-18.501, -2.599, 20.648], [-15.63, -0.703, 20.648], [-12.759, 1.192, 20.648], [-9.889, 3.088, 20.648], [-15.63, -4.116, 20.648], [-21.372, 2.33, 20.648], [-18.501, 4.226, 20.648], [-15.63, 6.122, 20.648], [-21.372, -1.082, 20.648], [-20.415, 0.687, 23.406], [-17.544, 2.583, 23.406], [-14.673, 4.478, 23.406], [-20.415, -2.726, 23.406], [-17.544, -0.83, 23.406], [-14.673, 1.066, 23.406], [-11.802, 2.962, 23.406], [-17.544, -4.242, 23.406], [-14.673, -2.346, 23.406], [-11.802, -0.451, 23.406], [-17.544, 5.995, 23.406], [-23.286, -1.209, 23.406]]}, "work_of_adhesion_is_capped": "The calculated work to part is larger than the metal's own work of cohesion, so the work of adhesion is the latter. The work to part is the interface's, and a margin of under about 0.1 J/m² doesn't settle which would break first.", "notes_on_the_results": {"warnings": ["The first layer's atoms have moved sideways against one another by 1.1 Å in rms, so that layer has turned or rearranged under the rest of the film, and the results are for that structure. In PET-MAD this placing takes 1.47 J/m² to part, against a median of 1.43 for all 16."]}, "run_times": ["search of a film's placings with PET-MAD (144 atoms): 98 s on 16 vCPUs (AMD EPYC).", "r²SCAN+rVV10 relaxation of a slab, 5 runs (48 to 144 atoms): 69 to 866 s each on 16 vCPUs (Intel Xeon)."]}